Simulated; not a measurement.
{"formula": "CuScTe2", "space_group": "P-42_1m", "property": "effective masses", "method": {"name": "r²SCAN+rVV10 without spin–orbit coupling or phonons, as the bare bands' conductivity masses, averaged over each edge's carriers at 300 K", "program": "The DFT code and BoltzTraP2 26.3.1", "known_error": "In our tests against HSE06 with spin–orbit coupling, r²SCAN's mean masses were 8% off for the electrons of 12 semiconductors and 13% off for the holes of nine, which were mostly too light."}, "notes": ["A carrier's mass is the harmonic mean over directions.", "The distance to the next band is the least at one k-point, among the states within 0.1 eV of the edge.", "Spin–orbit coupling on its heavy atoms can change the masses markedly.", "Spin–orbit coupling splits a degenerate valence top, and can make the holes' density-of-states mass lighter.", "Coordinates of k are in the reciprocal axes of the conventional cell.", "The remaining notes are on the crystal's structure and ground state.", "r²SCAN+rVV10 puts Cu's and Ag's filled d levels too high, so such a compound's gap is typically 0.6 to 1.1 eV too narrow, and can close.", "With spin–orbit coupling a gap in r²SCAN+rVV10 is usually too narrow, so it needn't be nearer the real one than the gap without."], "caution": "The crystal's structure or ground state is in some doubt; see the notes after the results.", "structure": {"cell": {"a": 6.595, "c": 4.549}, "sites": [["Cu", "2a", 0, 0, 0], ["Sc", "2c", 0, 0.5, 0.2041], ["Te", "4e", 0.2003, 0.7003, 0.7227]], "relaxed_in": "r²SCAN+rVV10", "starting_structure": "a calculated one from the Alexandria database"}, "values": {"electron_mass_mₑ": 0.76, "electron_masses_by_direction_mₑ": {"in the ab plane": 1.1, "along c": 0.45}, "electron_density_of_states_mass_mₑ": 1.1, "effective_density_of_conduction_states_at_300_K_per_cm3": 3.1e+19, "conduction_bottom_at": "near k = (0, 0, 0.06)", "distance_to_the_next_conduction_band_eV": 0.03, "hole_mass_mₑ": 0.38, "hole_masses_by_direction_mₑ": {"in the ab plane": 0.41, "along c": 0.32}, "hole_density_of_states_mass_mₑ": 0.56, "effective_density_of_valence_states_at_300_K_per_cm3": 1.1e+19, "valence_top_at": "Γ", "distance_to_the_next_valence_band_eV": 0.0}, "ground_state": {"method": "r²SCAN+rVV10", "program": "dft", "energy_above_hull_meV_per_atom": 57, "magnetic_order": "none"}, "notes_on_the_results": {"notes": ["Two bands meet at the valence top, to within 5 meV.", "The remaining notes are on the crystal's structure and ground state.", "Another structure of this formula, one built by analogy with a form of AgScS₂, in space group R3m, lies 49 meV per atom below the crystal."]}, "run_times": {"this_property": ["r²SCAN+rVV10 single point with band energies, 2 runs (8 atoms, 175 k-points): 16 s (bands at 1 k-point) and 41 s (bands at 36 k-points) on 4 vCPUs (Intel Xeon).", "r²SCAN+rVV10 single point with band energies, 5 runs (8 atoms, 175 k-points): from 10 s (bands at 172 k-points) to 25 s (bands at 320 k-points) on 16 vCPUs, summing to 87 s.", "BoltzTraP2, band interpolation and Boltzmann transport (8 atoms, 5 bands, 607 irreducible k-points): 13 s on 4 vCPUs (Intel Xeon).", "Together these used 28 vCPU-minutes."]}}